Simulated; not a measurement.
{"formula": "Pd2Si", "space_group": "P-62m", "property": "dilute substitutional solute", "of": {"solute": "Y"}, "method": {"name": "r²SCAN supercell, relaxed in a fixed cell and corrected for its strain", "program": "dft", "known_error": "In pure non-magnetic metals, plain r²SCAN missed 22 measured heats of solution by 0.13 eV on average and up to 0.5, 32 changes of volume by 0.6 Å³ and up to 3.8, with transition metals' the worst, and 18 bindings with a vacancy by 0.07 eV and up to 0.2, and all three heats at saturation were 0.3 to 0.7 eV too high; no compound was checked."}, "notes": ["One atom of Y took the place of one of Pd or Si in a supercell of 54 atoms that repeats every 9.5 Å, and the atoms were relaxed in the fixed cell. Each of four unlike sites was calculated.", "An element's sites are numbered in the order in which the structure lists them."], "values": {"heat_of_solution_from_its_element_eV": null, "heat_of_solution_at_saturation_eV": null, "change_of_volume_Å3_per_solute_atom": null}, "structure": {"cell": {"a": 6.463, "c": 3.51}, "sites": [["Pd", "3f", 0.3937, 0, 0], ["Pd", "3g", 0.7355, 0, 0.5], ["Si", "1a", 0, 0, 0], ["Si", "2d", "1/3", "2/3", 0.5]], "relaxed_in": "r²SCAN", "starting_structure": "a measured one from the Crystallography Open Database"}, "ground_state": {"method": "r²SCAN", "program": "dft", "energy_above_hull_meV_per_atom": 0, "magnetic_order": "none"}, "notes_on_the_results": {"notes": ["With the Y on Pd2, a check fails. Of the 19 atoms over 5.1 Å away, it moves 4 by more than the 0.5 Å that is allowed. The largest such move is Si's 1.80 Å, so the supercell may be too small for it, or the crystal unstable. So the numbers below are only as calculated, and none counts as a value.", "Its heat of solution on Pd2 is −1.46 eV, counted from hcp Y (space group P6_3/mmc, ferromagnetic in r²SCAN, unlike the real metal; the moments lower that metal by about 40 meV per Y atom), so dissolving it gives off heat. That is for the growth of the host that favours the solute most, with a chemical potential, counted from the element at 0 K, of −1.02 eV for Pd, in equilibrium with elemental Si. The heat would be −1.45 eV on Pd1, −1.25 eV on Si2 and 0.21 eV on Si1, in the growth that favours each. So those differences needn't be site preferences. The Y prefers the site of Pd2 to that of Si2 by 1.49 eV where the host is grown poorest in Pd, and the site of Si2 to that of Pd2 by 0.43 eV where it is poorest in Si. At saturation the heat on Pd2 is 1.11 eV, with chemical potentials, counted from the elements at 0 K, of −2.31 eV for Y and −0.76 eV for Pd, in equilibrium with solid Y₂Pd₁₂Si₇ from Alexandria. That heat depends on how stable solid Y₂Pd₁₂Si₇ really is, for which only a predicted structure was used. The higher the heat at saturation, the less dissolves.", "With the Y on Pd2, relaxing moves the nearest atoms: 4 Si by 0.19 to 0.75 Å outwards; 6 Pd by between 0.33 Å inwards and 0.31 Å outwards. That counts only the distance from the site, and the whole move is up to 2.00 Å. The Y ends 0.49 Å off the site, and as nearest neighbours has 11 Pd at 2.81 to 3.36 Å and 5 Si at 2.87 to 2.93 Å. By the cell's stress and the host's bulk modulus, each atom of Y would swell the crystal by 12.5 Å³, or 88% of a mean atom's volume. For the fixed cell's strain, 0.08 eV has been taken off its energy there. For a large misfit, larger cells changed the heats by up to 0.2 eV in our three tests, and may change them by more. This state has no moments, and no run started with one on the solute.", "On Pd1 the Y would change the volume by +12.4 Å³, and has 11 Pd at 2.81 to 3.36 Å and 5 Si at 2.87 to 2.93 Å. On Si2 it would change the volume by +16.7 Å³, and has 9 Pd at 2.65 to 3.00 Å and 1 Si at 3.15 Å.", "With the Y on Si1, a check fails. Of the 21 atoms over 5.1 Å away, it moves 1 by more than the 0.5 Å that is allowed. The largest such move is Pd's 0.54 Å, so the supercell may be too small for it, or the crystal unstable. That bears only on a much dearer site's figure.", "No site between the atoms was calculated. Each cell was relaxed again after the Y had been pushed 0.3 Å off its place, so that no symmetry could hold it. That lowered the cell's energy by 2.13 eV for the lone Y on Pd2 and 0.75 eV for the lone Y on Si1, and the results above are for those forms. A lower form may still have been missed. Zero-point motion and the entropy of vibrations are left out."]}, "run_times": {"this_property": ["Choice of a supercell: 2 s on 16 vCPUs (AMD EPYC).", "r²SCAN single point, 3 runs (9 atoms, 1,458 k-points): 24 to 33 s each on 4 vCPUs, summing to 87 s.", "r²SCAN single point, 13 runs (54 atoms): from 48 s (3×3×3 k-mesh, spin-polarised) to 7.3 min (243 k-points) on 16 vCPUs (AMD EPYC), summing to 39 min.", "r²SCAN relaxation in a fixed cell, 14 runs (54 atoms, 3×3×3 k-mesh): from 33 s (5 steps) to 4.6 min (19 steps) on 16 vCPUs (AMD EPYC), summing to 25 min.", "Together these used 17 vCPU-hours.", "Its runs, timed or not, include those on the perfect crystal, but not any shared ones behind its elements' energies and its competing phases."]}}